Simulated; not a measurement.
{"formula": "AgIr4S8", "space_group": "C2/m", "property": "electric field gradients and quadrupole couplings", "method": {"name": "r²SCAN", "program": "dft", "known_error": "These runs use's own PAW data, which differ from the ground state's."}, "notes": ["The gradients are for atoms at rest. Vzz is the tensor's principal value of largest size. A coupling is the size of eQVzz/h, for the isotope's tabulated quadrupole moment Q (Stone, IAEA, INDC(NDS)-0833, 2021). A site's number counts its element's sites in the structure's order.", "Spin–orbit coupling is left out, which can move the gradients at and beside Ir. In our tests it moved some heavy elements' by next to nothing, and Bi's in Bi₂Se₃ by over half."], "caution": "Some of these results are doubtful; see the notes after them.", "values": {"sites": {"Ag": {"Vzz_1e21_V_per_m2": -18.1, "asymmetry": 0.08}, "Ir1": {"Vzz_1e21_V_per_m2": 6.35, "asymmetry": 0.18, "Vzz_axis": "at 50° to its shortest bond (to S)", "isotope": "191Ir", "quadrupole_coupling_size_MHz": 125, "highest_NQR_line_MHz": 63.0}, "Ir2": {"Vzz_1e21_V_per_m2": 9.33, "asymmetry": 0.68, "Vzz_axis": "at 70° to its shortest bond (to S)", "isotope": "191Ir", "quadrupole_coupling_size_MHz": 184, "highest_NQR_line_MHz": 98.9}, "S1": {"Vzz_1e21_V_per_m2": -4.09, "asymmetry": 0.86, "isotope": "33S", "quadrupole_coupling_size_MHz": 6.86, "highest_NQR_line_MHz": 3.83}, "S2": {"Vzz_1e21_V_per_m2": -2.8, "asymmetry": 0.15, "isotope": "33S", "quadrupole_coupling_size_MHz": 4.69, "highest_NQR_line_MHz": 2.35}, "S3": {"Vzz_1e21_V_per_m2": -3.44, "asymmetry": 0.37, "isotope": "33S", "quadrupole_coupling_size_MHz": 5.77, "highest_NQR_line_MHz": 2.95}, "S4": {"Vzz_1e21_V_per_m2": 11.9, "asymmetry": 0.09, "isotope": "33S", "quadrupole_coupling_size_MHz": 19.9, "highest_NQR_line_MHz": 9.98}}}, "structure": {"cell": {"a": 15.057, "b": 3.568, "c": 10.179, "beta": 123.33}, "sites": [["Ag", "2a", 0, 0, 0], ["Ir", "4i", 0.1321, 0, 0.4539], ["Ir", "4i", 0.3476, 0, 0.1751], ["S", "4i", 0.0355, 0, 0.7888], ["S", "4i", 0.274, 0, 0.9004], ["S", "4i", 0.3178, 0, 0.6474], ["S", "4i", 0.4072, 0, 0.437]], "relaxed_in": "r²SCAN", "starting_structure": "a guess, made by putting other elements into another crystal's structure, and relaxing or resizing it with learned potentials"}, "ground_state": {"method": "r²SCAN", "program": "dft", "energy_above_hull_meV_per_atom": 0, "magnetic_order": "none"}, "notes_on_the_results": {"notes": ["By Löwdin's projections in the DFT code, Ir1's d orbitals hold 7.82 electrons, and dxy + dx²−y² − (dxz + dyz)/2 − dz² is −0.04, with z along the axis of Vzz; Ir2's d orbitals hold 7.82 electrons, and dxy + dx²−y² − (dxz + dyz)/2 − dz² is −0.02, with z along the axis of Vzz. These counts move charge from anions to cations, so they compare only between sites with like neighbours, and to about 0.03 electron. A positive imbalance makes Vzz more positive, but uneven p orbitals, which aren't counted, often outweigh it.", "The gradient at Ir1 and Ir2 is less sure than the known error says.", "At Ag, S1, S2, S3 and S4, a coarser mesh of k-points may change the gradient by up to a quarter, or by 0.04 × 10²¹ V/m² where it is small.", "Where the asymmetry is near 1, Vzz's sign and axis say little.", "The remaining notes are on the crystal's structure and ground state.", "The ground state's Fermi level lies about 0.4 eV below a gap of about 0.8 eV, with 1 hole between them for every 13 atoms."]}, "run_times": {"this_property": ["r²SCAN single point with electric field gradients (13 atoms, 882 k-points): 48 s on 4 vCPUs (Intel Xeon).", "r²SCAN single point with electric field gradients on a coarser k-mesh as a check (13 atoms, 400 k-points): 2.0 min on 4 vCPUs (Intel Xeon).", "r²SCAN single point (13 atoms, 400 k-points): 15 s on 16 vCPUs (AMD EPYC).", "Together these used 15 vCPU-minutes."]}}